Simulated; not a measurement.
{"formula": "BaAgGa2Sn", "space_group": "Imm2", "property": "Bader charges", "method": {"name": "r²SCAN, with Bader's analysis of the density", "program": "our DFT code", "known_error": "In our tests on over 100 crystals, our DFT code's and VASP's mean charges of an element differed by 0.01 e in the median, and by about 0.3 e at most, in perchlorates, where our DFT code's match a calculation with all the electrons."}, "notes": ["Sites are numbered by element in the order of the structure's list, and are given only where an element's atoms differ by 0.05 e or more.", "A Bader charge is not an oxidation state: in a salt it's usually smaller, and in an alloy it also counts how the atoms share the space.", "Our own script averages the atoms' charges, and gives any maximum of the density on a bond between two like atoms of a non-metal or metalloid to those atoms.", "Electrons between the atoms, as in an electride, count as an atom's unless the density has a maximum there.", "The values leave out spin–orbit coupling."], "values": {"mean_charges_e": {"Ba": 1.26, "Ag": -0.59, "Ga": -0.22, "Sn": -0.22}, "charges_of_unlike_sites_e": {"Ga1": -0.3, "Ga2": -0.14}, "mean_basin_volumes_Å3": {"Ba": 27.2, "Ag": 24.5, "Ga": 22.5, "Sn": 27.7}}, "structure": {"cell": {"a": 4.565, "b": 4.763, "c": 11.442}, "sites": [["Ba", "2a", 0, 0, 0], ["Ag", "2a", 0, 0, 0.3786], ["Ga", "2a", 0, 0, 0.6089], ["Ga", "2b", 0, 0.5, 0.7455], ["Sn", "2b", 0, 0.5, 0.2498]], "relaxed_in": "r²SCAN", "starting_structure": "a calculated one from the Alexandria database"}, "ground_state": {"method": "r²SCAN", "program": "our DFT code", "energy_above_hull_meV_per_atom": 43, "magnetic_order": "none"}, "run_times": {"this_property": ["Our DFT code, r²SCAN single point with Bader charges (5 atoms, 864 k-points): 39 s on 4 vCPUs (AMD EPYC)."]}}